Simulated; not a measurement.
{"formula": "MgGeTeO6", "space_group": "P-31c", "property": "point defect", "of": {"defect": "Te vacancy"}, "method": {"name": "r²SCAN supercell at one k-point, searched from several starting structures in PBEsol, corrected for its size, and set against HSE06's band edges", "program": "VASP 6.6.1, with our DFT code for the band edges and the permittivity, and pydefect 0.10.1 for the correction"}, "notes": ["Charges from +4 to −6 were calculated, in a supercell of 72 atoms whose images lie 9.9 Å apart. There, at one mean-value k-point, away from Γ, VASP relaxed 80 defect structures with PBEsol, and then, with r²SCAN, the best at each charge that the defect held. A relaxation stops, often at its first step in the second functional, once it is predicted to gain under 4 meV more in the first or 8 meV in the second, and that gain is counted. One that runs out of steps may have up to 50 meV left. The size correction (after Kumagai and Oba) uses a static permittivity of 7.8 to 10.6 by axis.", "The remaining notes are on the crystal's structure and ground state.", "The gap in r²SCAN is typically 20 to 30% too narrow, by our tests."], "caution": "Some of these results are doubtful; see the notes after them.", "structure": {"cell": {"a": 4.969, "c": 9.096}, "sites": [["Mg", "2b", 0, 0, 0], ["Ge", "2c", "1/3", "2/3", 0.25], ["Te", "2d", "2/3", "1/3", 0.25], ["O", "12i", 0.0045, 0.359, 0.1354]], "relaxed_in": "r²SCAN", "starting_structure": "a calculated one from the Alexandria database"}, "values": {"host_band_gap_eV": 4.73, "stable_charges": [3, 2, 1, 0, -1, -2, -3, -4], "further_charges_may_be_stable": true, "transition_levels": [{"charges": "+3/+2", "above_valence_band_eV": 1.22, "below_conduction_band_eV": 3.51}, {"charges": "+2/+1", "above_valence_band_eV": 1.5, "below_conduction_band_eV": 3.22}, {"charges": "+1/0", "above_valence_band_eV": 1.96, "below_conduction_band_eV": 2.77}, {"charges": "0/-1", "above_valence_band_eV": 2.73, "below_conduction_band_eV": 2.0}, {"charges": "-1/-2", "above_valence_band_eV": 3.35, "below_conduction_band_eV": 1.37}, {"charges": "-2/-3", "above_valence_band_eV": 4.08, "below_conduction_band_eV": 0.65}, {"charges": "-3/-4", "above_valence_band_eV": 4.62, "below_conduction_band_eV": 0.11}], "formation_energy_with_fermi_level_at_valence_band_top_eV": {"+4": 6.0, "+3": 5.5, "+2": 6.73, "+1": 8.23, "0": 10.19, "-1": 12.93, "-2": 16.28, "-3": 20.36, "-4": 24.98, "-5": 29.84, "-6": 34.99}, "formation_energy_with_fermi_level_in_mid_gap_eV": 10.19, "growth_for_these_energies": {"chemical_potentials_from_elements_at_0_K_eV": {"Te": -1.3}, "in_equilibrium_with": ["solid GeO₂ from the Materials Project", "solid Mg₃TeO₆ from the Materials Project", "solid Mg₂Te₃O₈ from the Materials Project"]}, "unpaired_electrons": {"+3": 1, "+2": 2, "+1": 1, "0": 0, "-1": null, "-2": 2, "-3": null, "-4": 2}, "capture_of_a_carrier": {"charge_before": -1, "captures": "hole", "zero_phonon_line_eV": 2.73, "relaxation_energy_eV": 1.61, "mean_phonon_energy_meV": 28, "huang_rhys_factor": 57.0, "classical_barrier_to_nonradiative_capture_eV": 0.2, "emission_peak_if_radiative_eV": 1.13, "emission_width_at_300_K_eV": 0.71}}, "ground_state": {"method": "r²SCAN", "program": "our DFT code", "energy_above_hull_meV_per_atom": 0, "magnetic_order": "none"}, "notes_on_the_results": {"notes": ["Aligned by the mean electrostatic potential, HSE06's valence-band top lies 0.92 eV below r²SCAN's, and its conduction-band bottom 0.32 eV above r²SCAN's, whose gap is 3.49 eV with the supercell's settings. These values leave out spin–orbit coupling, which hardly changes the ground state's gap. Unless it is said below, a deep level stays put while those edges move, so its depth changes by that edge's shift.", "At a charge of −4, with two unpaired electrons and 90% of the atoms' spin on six O, its 6 nearest O (at first 1.93 Å away) move about 0.15 Å outwards. At a charge of −3, with one unpaired electron and 89% of the atoms' spin on four O, its 6 nearest O (at first 1.93 Å away) move by up to 0.2 Å outwards and 0.2 Å inwards, and two O have formed a bond of 1.49 Å. At a charge of −2, with two unpaired electrons and 92% of the atoms' spin on four O, its 6 nearest O (at first 1.93 Å away) move by up to 0.1 Å outwards and 0.2 Å inwards, and two O have formed a bond of 1.49 Å. At a charge of −1, with one unpaired electron and 92% of the atoms' spin on two O, its 6 nearest O (at first 1.93 Å away) move by up to 0.1 Å outwards and 0.2 Å inwards, and 4 atoms have between them formed 2 O–O bonds of 1.49 Å. At a charge of 0, its 6 nearest O (at first 1.93 Å away) move about 0.15 Å inwards, and 6 atoms have between them formed 3 O–O bonds of 1.49 Å.", "At a charge of +4 it or the atoms near it can rearrange, but the best such structure that was found misses being stable by 0.49 eV where it comes nearest: one O atom nearby moves 1.7 Å, into the empty site, and then has 1 O at 1.33 Å, while 2 other O atoms move 0.9 to 1.2 Å, and 6 atoms have between them formed 3 O–O bonds of 1.31 to 1.35 Å.", "By these energies the crystal can't form from O₂ at 1000 K and 1 bar (−1.10 eV for O), so the growth that needs the least of that gas is taken, whether or not it is the best.", "At a charge of −1 the defect can capture a hole from the valence-band top, which frees 2.73 eV. The atoms then move, by 4.1 amu^½ Å in mass-weighted distance, and give 1.61 eV to phonons, so the emission peaks at 1.13 eV. Of that relaxation, 0.38 eV is the correction for the cell's size, mostly for the ions' polarisation beyond it. The motion and its forces are only those within the cell. By the forces that set off that motion, the phonons' mean energy is 28 meV, and so the Huang–Rhys factor is 57. That makes the band 0.50 eV wide at half its height in the cold, and 0.71 eV at 300 K. The two states' parabolas cross 0.20 eV up, which is the classical barrier to capture without light. Any error in HSE06's gap passes into these energies. Stiff modes rule the phonons' mean energy, so the Huang–Rhys factor is a lower bound. The hole is taken from its band's edge, though by this method it first traps itself in this crystal, by 0.76 eV, which would lower the zero-phonon line by as much. In our tests in GaN, this method's emission peaks were 0.15 to 0.9 eV too low.", "At a charge of −4 or above, the vacancy's holes can bond the anions around it in many ways. So further starting structures brought those anions together, or moved one towards the empty site. The most promising new structures, if any, were also relaxed in r²SCAN, and count where it finds them clearly lower. A still lower one isn't ruled out. The spin isn't settled, since with three unpaired electrons the charge of −1 lies only about 0.04 eV higher than with one; and with three unpaired electrons the charge of −3 lies only about 0.03 eV higher than with one. That near the conduction-band bottom, and at so high a charge, (−3/−4) may not lie in the gap at all, given the error of the correction for the cell's size.", "With the Fermi level at the conduction-band bottom, Ge on Te's site and a distant vacancy of Ge together cost 7.1 eV less, so there this vacancy may turn into such a pair.", "At a charge of −5 and −6, where it isn't stable, the last carriers may be the band's own, which only so small a cell holds near the defect. The size correction reaches 11.5 eV, so the energy at a charge of +4, −2, −3, −4, −5 and −6 is less sure. The level (−3/−4) lies inside r²SCAN's own conduction band, and would leave the gap if it moved with that edge to HSE06's. By this method, the last electron at a charge of −4 is bound hardly more deeply, if at all, than one that traps itself in the perfect crystal, which gains perhaps 0.22 eV with its self-interaction avoided. So it may belong or pass to the host, and that charge may not be stable. Its structure at a charge of +3, +2 and +1 isn't described here, and may differ by bonds that are broken or made. Each charge's spin was chosen at a k-point that splits degenerate levels, and in PBEsol unless another came close there, so a higher one may be the true one. Only the nearest neighbours are listed, so longer bonds may be left out. HSE06 often makes so wide a gap too narrow, by a few tenths of an eV or, in the widest, by over 2 eV, so levels may lie further from one edge or both than is given, and one just inside the true gap may be missed. The edges' error also passes into the formation energies of charged states, and of those with a shallow or localised carrier."], "on_the_method": {"known_error": "This sort of defect wasn't checked systematically, but donors' levels deeper than 0.1 eV were 0.4 eV from measured ones on average, and anion vacancies' 0.6 eV; formation energies were 0.5 eV off for Schottky and Frenkel pairs, nearly all in halides, and a like calculation of neutral oxygen vacancies was 0.8 eV off."}}, "run_times": {"this_property": ["Our DFT code, r²SCAN single point (18 atoms, 75 k-points): 8 s on 4 vCPUs (Intel Xeon Platinum 8488C).", "Our DFT code, HSE06 single point with band energies (18 atoms, 32 k-points, bands at 3 k-points): 45 s on 16 vCPUs (Intel Xeon Platinum 8488C).", "Our DFT code, r²SCAN single point with band energies (18 atoms, 144 k-points, bands at 4 k-points): 15 s on 4 vCPUs (Intel Xeon 6975P-C).", "Our DFT code, r²SCAN DFPT Γ-point phonons, permittivity and Born charges with their ground state (18 atoms, 75 k-points, further k-points of its own for the field's response): 29 s on 16 vCPUs (AMD EPYC).", "pydefect, finite-size charge corrections, 95 runs: 2 to 3 s each on 4 vCPUs, summing to 3.8 min.", "Its runs, timed or not, include those on the perfect crystal, and any on an element, but not those behind its hull of competing phases."]}}